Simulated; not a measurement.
{"formula": "Bi2Te2O7", "space_group": "C2/m", "property": "vacancy", "of": {"defect": "Bi vacancy", "charge": 0}, "method": {"name": "r²SCAN supercell, relaxed in a fixed cell", "program": "dft", "known_error": "In 25 pure metals the vacancy's energy was 0.3 eV from the measured one on average and up to 1.1 eV off, and five vacancies other than O's in compounds with a gap were 0.2 to 1.1 eV too low; no alloy or metallic compound was checked, and of magnetic compounds only two oxides, whose O vacancies were 0.3 and 0.9 eV too high."}, "notes": ["Only the neutral defect was calculated, though in a crystal with a gap a charged one may cost less.", "The values leave out spin–orbit coupling.", "The remaining notes are on the crystal's structure and ground state.", "With spin–orbit coupling a gap in r²SCAN is usually too narrow, so it needn't be nearer the real one than the gap without."], "structure": {"cell": {"a": 8.161, "b": 7.837, "c": 5.853, "beta": 98.38}, "sites": [["Bi", "4g", 0, 0.277, 0], ["Te", "4i", 0.2463, 0, 0.5756], ["O", "2c", 0, 0, 0.5], ["O", "4i", 0.4999, 0, 0.2273], ["O", "8j", 0.2331, 0.1877, 0.7768]], "relaxed_in": "r²SCAN", "starting_structure": "a calculated one from the Alexandria database"}, "values": {"formation_energy_with_its_atom_put_in_its_element_eV": null, "element_as": null, "change_of_net_moment_muB": null}, "ground_state": {"method": "r²SCAN", "program": "dft", "energy_above_hull_meV_per_atom": 52, "magnetic_order": "none"}, "notes_on_the_results": {"notes": ["Its energy isn't settled. Of the 51 atoms over 5.2 Å away, it moves 1 by more than the 0.5 Å that is allowed. The largest such move is O's 0.61 Å, so the supercell may be too small for it, or the crystal unstable. In a supercell of 88 atoms that repeats every 11.7 Å, the calculation gave 5.05 eV for the vacancy, against rhombohedral Bi (space group R-3m). The vacancy is set against the supercell relaxed without it, which lies 0.13 eV under the undistorted crystal. The cell's net moment changed by 1.00 μB. A lone vacancy's energy in this crystal may be very different, so nothing here counts as a value. A learned potential (PET-OMat) finds the crystal itself ready to distort, as DFT does, so DFT started from the undistorted crystal. There was no general search for other minima, and one may be lower. Seven further starting structures for DFT had a new bond between two of the vacancy's anions, or one anion moved into the empty site. One of the second kind gave the lowest form. Its lead over the other forms may include the crystal's own gain.", "The remaining notes are on the crystal's structure and ground state.", "The crystal lies 52 meV per atom above another structure of this formula, one from the Materials Project in space group Pbcn.", "Without spin–orbit coupling, a wide gap in r²SCAN of an oxide of Bi is typically within about 10% of the measured edge of absorption."]}, "run_times": {"this_property": ["The learned potential PET-OMat, relaxations of a supercell with a vacancy (87 atoms, 1 defect position): 2.6 min on 16 vCPUs (AMD EPYC).", "r²SCAN relaxation in a fixed cell, 17 runs (4 k-points): from 41 s (87 atoms, 11 steps) to 3.1 min (87 atoms, spin-polarised, 21 steps) on 16 vCPUs (AMD EPYC), summing to 28 min.", "r²SCAN single point, 18 runs: from 28 s (87 atoms, 4 k-points, spin-polarised) to 90 s (87 atoms, 12 k-points, spin-polarised) on 16 vCPUs (AMD EPYC), summing to 13 min.", "r²SCAN single point, 2 runs (11 atoms): 8 s (32 k-points) and 11 s (96 k-points) on 4 vCPUs (Intel Xeon).", "Together these used 12 vCPU-hours.", "Its runs, timed or not, include those on the perfect crystal, but not any shared ones behind its element's energy."]}}